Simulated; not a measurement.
{"formula": "Ba3InAlSn2", "space_group": "Imm2", "property": "relaxed structure and formation energy", "method": {"name": "r²SCAN", "program": "dft", "known_error": "On alloys and other crystals with few anions or none in our tests, it missed measured formation enthalpies by 0.05 eV per atom and volumes by 1.5% on average. Its competing phases and elements may have used any of our builds. Put on one zero, their energies agreed within 0.13 meV per atom in nine of ten, but about one magnetic run in fifty ended in another state."}, "notes": ["A learned potential took the relaxation's first steps, and DFT finished it. No distortion of lower symmetry was looked for, except any that an order of spins or orbitals brings, so the crystal may be unstable against one.", "The values with spin–orbit coupling rest on a further run, with no atom moved. All the others leave it out.", "The hull is built from a list of measured and predicted phases of these elements, in the same method. Most of those were relaxed by a learned potential and then loosely by DFT, which in a few left the potential's cell as it was.", "The states at the Fermi level are averaged over about 0.1 eV.", "A label such as Ba1 counts that element's sites, in the structure's order.", "Our list of phases has no other structure of this formula, so none was compared.", "r²SCAN puts grey tin, the reference for Sn, about 0.1 eV per atom too far below white tin, the metal (against the real difference in Mehl et al., arXiv:2010.07168). So a metal's formation energy can be about 0.1 eV too high for each Sn atom, as our fit to measured intermetallics also finds, with a wide scatter. That changes its energy above the hull only where elemental Sn is a competing phase."], "values": {"formation_energy_eV_per_atom": -0.693, "energy_above_hull_meV_per_atom": 9, "cohesive_energy_eV_per_atom": 3.35, "band_gap_eV": 0.0, "states_at_fermi_level_per_eV_per_atom": 0.36, "unenhanced_sommerfeld_coefficient_mJ_per_K2_per_mol_of_atoms": 0.84, "density_g_per_cm3": 5.04, "volume_Å3_per_atom": 37.23, "magnetic_order": "none", "formation_energy_with_spin_orbit_eV_per_atom": -0.697, "band_gap_with_spin_orbit_eV": 0.0, "states_at_fermi_level_with_spin_orbit_per_eV_per_atom": 0.36, "dimensions_of_bonding": 3, "is_polar": true, "nearest_neighbours_Å": {"In–Al": 2.65, "Al–Sn": 2.78, "In–Sn": 2.89, "Ba–Al": 3.61, "Ba–Sn": 3.64, "Ba–In": 3.69}, "neighbours": {"Ba1": "2 Al at 3.61 Å, 5 Sn (4 at 3.66 and 1 at 3.72 Å) and 6 Ba (2 at 4.47 and 4 at 4.53 Å)", "Ba2": "5 Sn (4 at 3.64 and 1 at 3.80 Å), 2 In at 3.69 Å and 6 Ba (2 at 4.52 and 4 at 4.53 Å)", "Ba3": "4 In at 3.76 Å, 4 Al at 3.78 Å, 4 Sn (2 at 3.89 and 2 at 3.99 Å) and 4 Ba (2 at 4.47 and 2 at 4.52 Å)", "In": "1 Al at 2.65 Å, 2 Sn at 2.89 Å and 6 Ba (2 at 3.69 and 4 at 3.76 Å)", "Al": "1 In at 2.65 Å, 2 Sn at 2.78 Å and 6 Ba (2 at 3.61 and 4 at 3.78 Å)", "Sn1": "2 Al at 2.78 Å (115° apart) and 7 Ba (4 at 3.66, 1 at 3.80 and 2 at 3.89 Å)", "Sn2": "2 In at 2.89 Å (108° apart) and 7 Ba (4 at 3.64, 1 at 3.72 and 2 at 3.99 Å)"}, "lowest_mixture_of_other_formulas": [{"formula": "Ba3Al2Sn2", "space_group": "Immm", "share_of_atoms": 0.5, "formation_energy_eV_per_atom": -0.641, "structure_is_from": "the Materials Project"}, {"formula": "BaSn", "space_group": "Cmcm", "share_of_atoms": 0.286, "formation_energy_eV_per_atom": -0.846, "structure_is_from": "the Materials Project"}, {"formula": "BaIn2", "space_group": "Imma", "share_of_atoms": 0.214, "formation_energy_eV_per_atom": -0.655, "structure_is_from": "the Materials Project"}], "energy_above_that_mixture_meV_per_atom": 9}, "structure": {"cell": {"a": 4.683, "b": 5.29, "c": 21.038}, "sites": [["Ba", "2a", 0, 0, 0], ["Ba", "2a", 0, 0, 0.3649], ["Ba", "2b", 0, 0.5, 0.6811], ["In", "2b", 0, 0.5, 0.2425], ["Al", "2b", 0, 0.5, 0.1167], ["Sn", "2a", 0, 0, 0.5454], ["Sn", "2a", 0, 0, 0.823]], "relaxed_in": "r²SCAN", "before_relaxation": {"source": "a calculated one from the Open Quantum Materials Database", "space_group": "Imm2", "cell": {"a": 4.687, "b": 5.256, "c": 21.064}, "sites": [["Ba", "2a", 0, 0, 0], ["Ba", "2a", 0, 0, 0.3659], ["Ba", "2b", 0, 0.5, 0.6807], ["In", "2b", 0, 0.5, 0.2427], ["Al", "2b", 0, 0.5, 0.1162], ["Sn", "2a", 0, 0, 0.5447], ["Sn", "2a", 0, 0, 0.8243]]}}, "notes_on_the_results": {"notes": ["The formation energy is relative to bcc Ba, tetragonal In, fcc Al and grey Sn.", "No moments survive from a start with parallel spins."]}, "run_times": {"relaxation_and_ground_state": ["The learned potential PET-MAD, first guess at the structure, which DFT may not use (7 atoms): 16 s on 4 vCPUs (AMD EPYC).", "r²SCAN single point, 3 runs (7 atoms): from 16 s (128 k-points, light settings) to 19 s (128 k-points, spin-polarised, light settings) on 4 vCPUs (AMD EPYC), summing to 53 s.", "r²SCAN relaxation, 2 runs (7 atoms): 15 s (160 k-points, 6 steps) and 22 s (392 k-points, 5 steps) on 16 vCPUs (AMD EPYC).", "r²SCAN single point with band energies (7 atoms, 240 k-points, bands at 157 k-points): 17 s on 16 vCPUs (AMD EPYC).", "r²SCAN single point with density of states (7 atoms, 64 k-points, 512-point k-mesh for the density of states): 29 s on 4 vCPUs (AMD EPYC).", "r²SCAN+SOC single point with density of states (7 atoms, 64 k-points, 512-point k-mesh for the density of states): 28 s on 16 vCPUs (AMD EPYC).", "Together these used 28 vCPU-minutes."]}}